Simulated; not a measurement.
{"formula": "RbCuAuCl6", "space_group": "P1", "property": "electric field gradients and quadrupole couplings", "method": {"name": "r²SCAN+U+rVV10 (U = 3 eV on Cu)", "program": "dft", "known_error": "These runs use the DFT code's usual PAW data, as the ground state did."}, "notes": ["The gradients are for atoms at rest. Vzz is the tensor's principal value of largest size. A coupling is the size of eQVzz/h, for the isotope's tabulated quadrupole moment Q (Stone, IAEA, INDC(NDS)-0833, 2021). A site's number counts its element's sites in the structure's order.", "Spin–orbit coupling is left out, which can move the gradients at and beside Au. In our tests it moved some heavy elements' by next to nothing, and Bi's in Bi₂Se₃ by over half.", "The gradients are those of the magnetic state, whose order, uneven filling of the orbitals or slight distortion can give a site a gradient or an asymmetry that the structure's symmetry forbids. Where it makes a site's atoms differ, the largest is given. An NQR line leaves out the hyperfine field of that order, which would split it.", "The remaining notes are on the crystal's structure and ground state.", "In our tests on five chlorides and bromides, the gap in r²SCAN with a U was up to 1.5 eV too narrow.", "r²SCAN+U+rVV10 can choose the wrong magnetic order, or give one to a crystal that really has none.", "Where Cu is beyond divalent, the gap and the moments can be false: r²SCAN with a U gave both to LaCuO₃, whose films are paramagnetic metals (Wang et al., arXiv:2504.07369, 2025)."], "caution": "Some of these results are doubtful; see the notes after them.", "structure": {"cell": {"a": 5.553, "b": 5.894, "c": 8.025, "alpha": 92.14, "beta": 93.05, "gamma": 110.3}, "sites": [["Rb", "1a", 0, 0, 0], ["Cu", "1a", 0.763, 0.4618, 0.2684], ["Au", "1a", 0.4201, 0.5333, 0.5839], ["Cl", "1a", 0.0285, 0.3169, 0.6725], ["Cl", "1a", 0.1702, 0.6107, 0.2113], ["Cl", "1a", 0.4215, 0.2108, 0.405], ["Cl", "1a", 0.4451, 0.8526, 0.762], ["Cl", "1a", 0.6113, 0.3291, 0.0107], ["Cl", "1a", 0.8115, 0.7519, 0.4808]], "relaxed_in": "r²SCAN+U+rVV10 (U = 3 eV on Cu)", "starting_structure": "a calculated one from the Alexandria database"}, "values": {"sites": {"Rb": {"Vzz_1e21_V_per_m2": 3.72, "asymmetry": 0.95, "isotope": "87Rb", "quadrupole_coupling_size_MHz": 12.0, "highest_NQR_line_MHz": 6.83}, "Cu": {"Vzz_1e21_V_per_m2": -11.4, "asymmetry": 0.21, "isotope": "63Cu", "quadrupole_coupling_size_MHz": 60.4, "highest_NQR_line_MHz": 30.4}, "Au": {"Vzz_1e21_V_per_m2": 3.24, "asymmetry": 0.51, "Vzz_axis": "at 68° to its shortest bond (to Cl)", "isotope": "197Au", "quadrupole_coupling_size_MHz": 42.9, "highest_NQR_line_MHz": 22.4}, "Cl1": {"Vzz_1e21_V_per_m2": 31.9, "asymmetry": 0.13, "isotope": "35Cl", "quadrupole_coupling_size_MHz": 63.1, "highest_NQR_line_MHz": 31.6}, "Cl2": {"Vzz_1e21_V_per_m2": 15.6, "asymmetry": 0.22, "isotope": "35Cl", "quadrupole_coupling_size_MHz": 30.9, "highest_NQR_line_MHz": 15.6}, "Cl3": {"Vzz_1e21_V_per_m2": 19.9, "asymmetry": 0.84, "isotope": "35Cl", "quadrupole_coupling_size_MHz": 39.4, "highest_NQR_line_MHz": 21.9}, "Cl4": {"Vzz_1e21_V_per_m2": 31.9, "asymmetry": 0.08, "isotope": "35Cl", "quadrupole_coupling_size_MHz": 63.1, "highest_NQR_line_MHz": 31.6}, "Cl5": {"Vzz_1e21_V_per_m2": 15.1, "asymmetry": 0.31, "isotope": "35Cl", "quadrupole_coupling_size_MHz": 29.9, "highest_NQR_line_MHz": 15.2}, "Cl6": {"Vzz_1e21_V_per_m2": 20.0, "asymmetry": 0.74, "isotope": "35Cl", "quadrupole_coupling_size_MHz": 39.4, "highest_NQR_line_MHz": 21.4}}}, "ground_state": {"method": "r²SCAN+U+rVV10", "program": "dft", "energy_above_hull_meV_per_atom": 84, "magnetic_order": "ferromagnetic", "kind_of_order_is_decided_in_this_method": false}, "notes_on_the_results": {"notes": ["By Löwdin's projections in the DFT code, Au's d orbitals hold 9.24 electrons, and dxy + dx²−y² − (dxz + dyz)/2 − dz² is +0.29, with z along the axis of Vzz. These counts move charge from anions to cations, so they compare only between sites with like neighbours, and to about 0.03 electron. A positive imbalance makes Vzz more positive, but uneven p orbitals, which aren't counted, often outweigh it.", "The gradient at Au is less sure than the known error says. Those of linear gold(I) were 11 to 38% too small, and those of square-planar gold(III) up to 1.9 mm/s off, most of all where the measured one is near zero.", "Where the asymmetry is near 1, Vzz's sign and axis say little.", "The remaining notes are on the crystal's structure and ground state.", "The crystal's relaxation moved far from the starting structure.", "The magnetic order is undecided, since the lowest states are too close to rank with confidence.", "The electrons with a U may settle in several states, and this is the lowest that a search found in this cell."]}, "run_times": {"this_property": ["r²SCAN+U+rVV10 single point with electric field gradients (9 atoms, 168 k-points, spin-polarised): 79 s on 4 vCPUs (Intel Xeon).", "r²SCAN+U+rVV10 single point (9 atoms, 168 k-points, spin-polarised): 98 s on 16 vCPUs (Intel Xeon).", "Together these used 31 vCPU-minutes."]}}